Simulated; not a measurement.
{"formula": "KMgI2Cl", "space_group": "P2_1/m", "property": "electric field gradients and quadrupole couplings", "method": {"name": "r²SCAN+rVV10", "program": "dft", "known_error": "In our tests on 74 crystals, 83 quadrupole couplings of various elements lay typically 10% from the measured ones, and within 25% four times in five, though small ones can be far off."}, "notes": ["The gradients are for atoms at rest. Vzz is the tensor's principal value of largest size. A coupling is the size of eQVzz/h, for the isotope's tabulated quadrupole moment Q (Stone, IAEA, INDC(NDS)-0833, 2021). A site's number counts its element's sites in the structure's order.", "Spin–orbit coupling is left out, which can move the gradients at and beside I. In our tests it moved some heavy elements' by next to nothing, and Bi's in Bi₂Se₃ by over half.", "The remaining notes are on the crystal's structure and ground state.", "The gap of a halide in r²SCAN+rVV10 is typically 25 to 35% too narrow, by our tests.", "With spin–orbit coupling a gap in r²SCAN+rVV10 is usually too narrow, so it needn't be nearer the real one than the gap without."], "caution": "The crystal's structure or ground state is in some doubt; see the notes after the results.", "values": {"sites": {"K": {"Vzz_1e21_V_per_m2": 1.46, "asymmetry": 0.68, "isotope": "39K", "quadrupole_coupling_size_MHz": 2.12, "highest_NQR_line_MHz": 1.14}, "Mg": {"Vzz_1e21_V_per_m2": -1.12, "asymmetry": 0.27, "isotope": "25Mg", "quadrupole_coupling_size_MHz": 5.4, "highest_NQR_line_MHz": 1.6}, "I1": {"Vzz_1e21_V_per_m2": -15.7, "asymmetry": 0.72, "isotope": "127I", "quadrupole_coupling_size_MHz": 262, "highest_NQR_line_MHz": 72.5}, "I2": {"Vzz_1e21_V_per_m2": 4.94, "asymmetry": 0.73, "isotope": "127I", "quadrupole_coupling_size_MHz": 82.2, "highest_NQR_line_MHz": 22.7}, "Cl": {"Vzz_1e21_V_per_m2": 6.3, "asymmetry": 0.16, "Vzz_axis": "towards a neighbouring Mg", "isotope": "35Cl", "quadrupole_coupling_size_MHz": 12.4, "highest_NQR_line_MHz": 6.25}}}, "structure": {"cell": {"a": 8.666, "b": 4.357, "c": 9.172, "beta": 103.06}, "sites": [["K", "2e", 0.179, 0.25, 0.3567], ["Mg", "2e", 0.3368, 0.25, 0.8241], ["I", "2e", 0.5977, 0.25, 0.3656], ["I", "2e", 0.6904, 0.25, -0.0427], ["Cl", "2e", 0.0657, 0.25, 0.7015]], "relaxed_in": "r²SCAN+rVV10", "starting_structure": "a calculated one from the Alexandria database"}, "ground_state": {"method": "r²SCAN+rVV10", "program": "dft", "energy_above_hull_meV_per_atom": 62, "magnetic_order": "none"}, "notes_on_the_results": {"notes": ["By Löwdin's projections, Cl's p orbital along the axis of Vzz holds 1.88 electrons, and the two across it 1.96 each on average. These counts move charge from anions to cations, so they compare only between sites with like neighbours, and to about 0.03 electron. In our tests an imbalance of under 0.2 electron followed the gradient poorly.", "The remaining notes are on the crystal's structure and ground state.", "The crystal's relaxation moved far from the starting structure."]}, "run_times": {"this_property": ["r²SCAN+rVV10 single point with electric field gradients (10 atoms, 120 k-points): 14 s on 16 vCPUs (Intel Xeon).", "r²SCAN+rVV10 single point (10 atoms, 120 k-points): 17 s on 16 vCPUs (Intel Xeon).", "Together these used 8.3 vCPU-minutes."]}}